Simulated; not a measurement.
{"formula": "La3Ga3Si2", "space_group": "Cmcm", "property": "plasma frequency and Fermi velocity", "method": {"name": "r²SCAN", "program": "The DFT code and BoltzTraP2 26.3.1", "known_error": "In our tests on 28 metals, its plasma frequencies missed the measured ones by 13% in the median and were mostly too high, most of all in the magnets Fe and FeSn, at 1.7 and 2.6 times the measured."}, "notes": ["BoltzTraP2 interpolated the bands from 114 irreducible k-points. The sums over the Fermi surface are at 300 K, without spin–orbit coupling. The plasma frequency is Drude's, unscreened. All electrons are taken to have one mean free path λ, which isn't calculated. Correlations that make electrons heavier are left out."], "values": {"plasma_frequency_eV": 2.38, "rms_fermi_velocity_1e5_m_per_s": 2.95, "resistivity_times_mean_free_path_1e-16_ohm_m2": 28.3, "lowest_plasma_frequency_eV": 2.3, "highest_plasma_frequency_eV": 2.51, "resistivity_times_mean_free_path_along_best_axis_1e-16_ohm_m2": 25.9, "resistivity_times_mean_free_path_along_worst_axis_1e-16_ohm_m2": 30.4}, "structure": {"cell": {"a": 4.144, "b": 11.617, "c": 16.08}, "sites": [["La", "4c", 0, 0.0466, 0.25], ["La", "8f", 0, 0.3448, 0.089], ["Ga", "4c", 0, 0.7755, 0.25], ["Ga", "8f", 0, 0.0647, 0.0586], ["Si", "8f", 0, 0.3612, 0.6199]], "relaxed_in": "r²SCAN", "starting_structure": "a calculated one from the Alexandria database"}, "ground_state": {"method": "r²SCAN", "program": "dft", "energy_above_hull_meV_per_atom": 62, "magnetic_order": "none"}, "notes_on_the_results": {"notes": ["The plasma frequency is 2.51 eV along a, 2.32 along b and 2.30 along c, with a root mean square of 2.38. On their own k-mesh, these sums have 0.60 states per eV and atom at the Fermi level.", "The resistivity times λ is 25.9 × 10⁻¹⁶ Ω m² along a, 29.1 along c and 30.4 along b, with a harmonic mean of 28.3."]}, "run_times": {"this_property": ["r²SCAN single point with band energies, 3 runs (16 atoms, 120 k-points): from 16 s (bands at 114 k-points) to 47 s (bands at 320 k-points) on 16 vCPUs (AMD EPYC), summing to 81 s.", "BoltzTraP2, band interpolation and Boltzmann transport, 2 runs (16 atoms, 9 bands): 3 s (50 irreducible k-points) and 4 s (114 irreducible k-points) on 4 vCPUs (Intel Xeon).", "Together these used 22 vCPU-minutes."]}}